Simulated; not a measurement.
{"formula": "CsNdS2", "space_group": "P6_3/mmc", "property": "effective masses", "method": {"name": "r²SCAN+rVV10 without spin–orbit coupling or phonons, as the bare bands' conductivity masses, averaged over each edge's carriers at 300 K", "program": "Our DFT code and BoltzTraP2 26.3.1", "known_error": "We have no test with 4f electrons in the core, and in our tests against HSE06 with spin–orbit coupling, r²SCAN's mean masses were 8% off for the electrons of 12 semiconductors and 13% off for the holes of nine, which were mostly too light."}, "notes": ["A carrier's mass is the harmonic mean over directions.", "The distance to the next band is the least at one k-point, among the states within 0.1 eV of the edge.", "Real 4f levels, which are left out, can lie within the gap, and then take the place of a band edge.", "Spin–orbit coupling splits a degenerate valence top, and can make the holes' density-of-states mass lighter.", "The remaining notes are on the crystal's structure and ground state.", "Nd is calculated as trivalent, with its 4f electrons held in the core, so their moment and levels are left out. Its PAW file is pslibrary's, regenerated with an added f projector that was set by agreement with VASP.", "The gap in r²SCAN+rVV10 is usually too narrow, but the 4f levels that are left out, above all Pr's and Tb's, can really lie inside a wide gap, and make the real one narrower still."], "structure": {"cell": {"a": 4.204, "c": 16.089}, "sites": [["Cs", "2c", "1/3", "2/3", 0.25], ["Nd", "2a", 0, 0, 0], ["S", "4f", "1/3", "2/3", 0.5946]], "relaxed_in": "r²SCAN+rVV10", "starting_structure": "a calculated one from the Materials Project"}, "values": {"electron_mass_mₑ": 0.53, "electron_masses_by_direction_mₑ": {"in the ab plane": 0.51, "along c": 0.61}, "electron_density_of_states_mass_mₑ": 1.2, "effective_density_of_conduction_states_at_300_K_per_cm3": 3.5e+19, "conduction_bottom_at": "M", "distance_to_the_next_conduction_band_eV": 0.26, "hole_mass_mₑ": 1.5, "hole_masses_by_direction_mₑ": {"in the ab plane": 1.1, "along c": 7.7}, "hole_density_of_states_mass_mₑ": 4.1, "effective_density_of_valence_states_at_300_K_per_cm3": 2.1e+20, "valence_top_at": "Γ", "distance_to_the_next_valence_band_eV": 0.0}, "ground_state": {"method": "r²SCAN+rVV10", "program": "our DFT code", "energy_above_hull_meV_per_atom": 0, "magnetic_order_without_4f_moments": "none"}, "notes_on_the_results": {"notes": ["Two bands meet at the valence top."]}, "run_times": {"this_property": ["Our DFT code, r²SCAN+rVV10 single point with band energies (8 atoms, 72 k-points, bands at 28 k-points): 11 s on 4 vCPUs (AMD EPYC).", "Our DFT code, r²SCAN+rVV10 single point with band energies, 5 runs (8 atoms, 72 k-points): from 6 s (bands at 187 k-points) to 13 s (bands at 136 k-points) on 16 vCPUs (AMD EPYC), summing to 44 s.", "BoltzTraP2, band interpolation and Boltzmann transport (8 atoms, 8 bands, 387 irreducible k-points): 30 s on 4 vCPUs (AMD EPYC).", "Together these used 14 vCPU-minutes."]}}